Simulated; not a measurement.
{"formula": "LiMn3F7", "space_group": "Cmcm", "property": "effective masses", "method": {"name": "r²SCAN+U without spin–orbit coupling or phonons, as the bare bands' conductivity masses, averaged over each edge's carriers at 300 K", "program": "The DFT code and BoltzTraP2 26.3.1"}, "notes": ["A carrier's mass is the harmonic mean over directions.", "The distance to the next band is the least at one k-point, among the states within 0.1 eV of the edge.", "The moments are held in their order, which a real crystal may have lost at 300 K. Another order, even of nearly the same energy, can halve or double a heavy mass.", "Values are capped at 50 mₑ. A heavier mass is only rough, and the interpolation's noise can make it far too light.", "These masses can depend strongly on the U, and with the same U two codes differed by a quarter in one of our tests. Real carriers in such a crystal may hop as small polarons, which are left out.", "The remaining notes are on the crystal's structure and ground state.", "In our tests on five chlorides and bromides, the gap in r²SCAN with a U was up to 1.5 eV too narrow. We have tested no fluoride, whose gap may be several eV too narrow.", "r²SCAN+U can choose the wrong magnetic order, or give one to a crystal that really has none."], "caution": "Some of these results are doubtful; see the notes after them.", "values": {"electron_mass_mₑ": 0.57, "electron_masses_by_direction_mₑ": {"along c": 0.55, "along a": 0.57, "along b": 0.6}, "electron_density_of_states_mass_mₑ": 0.56, "effective_density_of_conduction_states_at_300_K_per_cm3": 1.1e+19, "distance_to_the_next_conduction_band_of_its_spin_eV": 1.1, "hole_mass_mₑ": 11, "hole_masses_by_direction_mₑ": {"along c": 4.4, "along b": "over 50", "along a": "over 50"}, "hole_density_of_states_mass_mₑ": 9.6, "effective_density_of_valence_states_at_300_K_per_cm3": 7.4e+20, "distance_to_the_next_valence_band_of_its_spin_eV": 0.0}, "structure": {"cell": {"a": 7.282, "b": 10.038, "c": 6.999}, "sites": [["Li", "4a", 0, 0, 0], ["Mn", "4b", 0, 0.5, 0], ["Mn", "8g", 0.2251, 0.2289, 0.25], ["F", "4c", 0, 0.0917, 0.25], ["F", "4c", 0, 0.3724, 0.25], ["F", "4c", 0, 0.6375, 0.25], ["F", "16h", 0.23, 0.1254, 0.5277]], "relaxed_in": "r²SCAN+U (U = 1.7 eV on Mn)", "starting_structure": "a calculated one from the Alexandria database"}, "ground_state": {"method": "r²SCAN+U", "program": "dft", "energy_above_hull_meV_per_atom": 64, "magnetic_order": "antiferromagnetic"}, "notes_on_the_results": {"notes": ["Holes: 4.38 mₑ along c, 51 along b and 59 along a, with a harmonic mean of 11.3. Their density-of-states mass, with all bands and valleys, is 9.57 mₑ. At the edge's own wavevector, the next band of its spin lies 0.08 eV lower. Among the states within 0.1 eV of the edge, that vertical distance falls to zero.", "The magnetic cell is twice as large as the crystal's primitive cell. That folds the bands, so the next band can be the same one, brought from another wavevector.", "The remaining notes are on the crystal's structure and ground state.", "In rougher runs, whose k-points may differ, another magnetic order lies only 2.8 meV per Mn above the one that is given, and has a gap in r²SCAN+U that is about 0.3 eV narrower."], "on_the_method": {"known_error": "We have no test on magnets or on bands as narrow as its holes', whose masses depend strongly on the functional and the U, and whose real carriers often hop as small polarons."}}, "run_times": {"this_property": ["r²SCAN+U single point with band energies, 7 runs (44 atoms, 72 k-points, spin-polarised): from 48 s (bands at 26 k-points) to 4.7 min (bands at 160 k-points) on 16 vCPUs (Intel Xeon), summing to 20 min.", "BoltzTraP2, band interpolation and Boltzmann transport (44 atoms, 22 bands, 221 irreducible k-points): 5 s on 4 vCPUs (AMD EPYC).", "Together these used 5.4 vCPU-hours."]}}